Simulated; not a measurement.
{"formula": "Ir3Te4Se2", "space_group": "C2/m", "property": "optical response and colour of a metal", "method": {"name": "r²SCAN", "program": "dft", "known_error": "In our tests on 21 metals, its reflectance near 633 nm missed the measured one by 4 percentage points in the median, but by 19 to 28 in copper, TiN and AuAl₂, and in an earlier test by 38 in VN."}, "notes": ["The spectrum is that of independent particles, without local fields or spin–orbit coupling. The free electrons' damping isn't calculated, but taken as 0.1 eV. The transitions between bands are smeared by 0.1 eV, and their lifetimes, which would smooth peaks and dips, are left out.", "A reflectance is a flat surface's at normal incidence, and the colour is that of its mirror reflection in daylight. They and ε are means over polarisations. The film is free-standing and has that mean ε, and the sunlight is AM1.5G. The sphere is far smaller than the wavelength, and a value for a range is a mean over photon energy.", "The lowest plasmon is taken as the first energy at which ε₁ rises through zero with an ε₂ under 2, or under 5 if that zero is sharp. The strongest peak of energy loss can lie far higher. Over 8 eV ε₁ often grazes zero, so the plasmon can be many eV wide, and another zero could have counted. Its energy hasn't been tested against measurement."], "structure": {"cell": {"a": 19.572, "b": 3.942, "c": 5.279, "beta": 92.43}, "sites": [["Ir", "2a", 0, 0, 0], ["Ir", "4i", 0.341, 0, 0.5138], ["Te", "4i", 0.2201, 0, 0.7408], ["Te", "4i", 0.4547, 0, 0.2789], ["Se", "4i", 0.1191, 0, 0.2138]], "relaxed_in": "r²SCAN", "starting_structure": "a calculated one, made by putting other elements into a structure from the Materials Project or the Crystallography Open Database and relaxing it with the learned potential PET-OMat"}, "values": {"unscreened_plasma_energy_of_free_electrons_eV": 1.8, "least_unscreened_plasma_energy_over_polarisations_eV": 1.03, "polarisation_of_plasmon_and_onset": "in the direction in which the crystal conducts best", "lowest_plasmon_eV": 20.45, "interband_onset_eV": 0.54, "reflectance_percent": {"450 nm": 50, "550 nm": 45, "633 nm": 46, "650 nm": 47}, "permittivity_at_633_nm": {"ε1": 15, "ε2": 17}, "interband_ε2": {"0.5 eV": 2.2, "0.75 eV": 13, "1 eV": 17, "1.25 eV": 15, "1.5 eV": 14, "2 eV": 17, "3 eV": 21, "5 eV": 8.9}, "colour_CIELAB": {"L*": 73, "a*": 2, "b*": -4, "C*": 4}, "sunlight_absorbed_by_an_opaque_piece_percent": 53, "daylight_through_a_10_nm_film_percent": 25, "width_of_hyperbolic_range_eV": 0.12, "absorption_of_a_small_sphere_in_water_um2_per_um3": {"400 to 700 nm": 8.4, "700 to 1350 nm": 3.0}, "mean_interband_ε2_from_800_to_2500_nm": 13}, "ground_state": {"method": "r²SCAN", "program": "dft", "energy_above_hull_meV_per_atom": 0, "magnetic_order": "none"}, "notes_on_the_results": {"notes": ["The free electrons' plasma energy is 1.80 eV (2.3 along b, 1.8 at 41° from c and 1.0 at 44° from a). The plasmon is given for light polarised in the direction in which the crystal conducts best. That polarisation's ε₁ first rises through zero at 0.49 eV, but with an ε₂ of 5.1 that is too damped to count as a plasmon. The lowest zero that is sharp, or has little loss, is the plasmon at 20.45 eV.", "Up to 8 eV, the mean ε₂ of the transitions between bands has local peaks of 18 at 1.0 eV and 22 at 2.9 eV. For light polarised in the direction in which the crystal conducts best, the ε₂ of the transitions between bands first reaches 1 at 0.54 eV. A clear window, in which it stays under 1 just above the plasmon, is looked for only where the plasmon lies under 5 eV.", "At 633 nm, depending on the polarisation, the reflectance runs from 44 to 48%, a contrast of 4 points.", "The absorption of a small sphere of it in water has no strong, clear peak between 0.5 and 5 eV, but rises to 57 μm² per μm³ by 5 eV. The sphere's plasmon needs ε₁ near −3.5 and a small ε₂.", "From 0.3 eV, the lowest energy that is looked at, to 0.42 eV the crystal is hyperbolic: ε₁ is negative for one polarisation and positive for another, and in both larger in size than ε₂. The loss matters least at 0.30 eV, where ε is −34 + 18i along b and 15 + 4.5i at 23° from a. Its upper end is set by the negative ε₁, and just beyond it ε is −6.7 + 6.8i along b."]}, "run_times": {"this_property": ["r²SCAN single point with independent-particle optics (9 atoms, 336 k-points, 168-point k-mesh for the optics, 147 bands, k·p interpolation between the k-points): 38 s on 16 vCPUs (AMD EPYC)."]}}